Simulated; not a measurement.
{"material": "amorphous Ge₄₇Te₃₆Se₁₇", "nominal_atomic_percent": {"Ge": 47.0, "Se": 17.0, "Te": 36.0}, "how_its_cells_were_made": "A learned potential (a NEP) cooled 6 melts of about 100 atoms (starting temperature 1200 K) at 0.7 to 2.1 K/ps, under 0.3 GPa, and another, PET-MAD, annealed them. VASP, in r²SCAN+rVV10 without spin, then relaxed each glass's atoms and volume at 0 K. The melts were cooled under a load, which was chosen to bring six trial glasses near their measured densities. So fast a quench leaves more disorder than a real glass has, and the composition may really crystallise or unmix.", "cell": "Number 6 of 6. One cell's values scatter about the glass's.", "atoms_in_the_cell": {"Ge": 47, "Se": 17, "Te": 36}, "structure": {"method": "A learned potential's quench, last relaxed in r²SCAN+rVV10 by our DFT code.", "cubic_cell_side_angstrom": 14.319, "positions_angstrom": {"Ge": [[11.01, 10.69, 12.52], [2.51, 13.15, 9.78], [12.38, 13.67, 0.87], [12.76, 3.13, 0.69], [8.3, 2.91, 10.62], [4.34, 10.16, 2.39], [6.91, 2.54, 7.14], [2.54, 10.69, 9.11], [9.74, 11.2, 9.17], [5.41, 4.37, 9.49], [5.95, 1.91, 3.61], [6.8, 8.4, 9.29], [6.35, 12.67, 9.12], [11.95, 5.47, 11.74], [2.14, 2.72, 1.93], [11.29, 10.53, 5.81], [0.72, 4.07, 9.46], [12.34, 7.86, 8.49], [1.83, 7.49, 2.89], [10.34, 0.08, 12.83], [5.89, 5.55, 5.94], [4.1, 11.67, 12.51], [4.29, 5.79, 11.3], [12.63, 5.01, 6.37], [10.42, 9.31, 7.77], [1.06, 6.18, 12.79], [2.75, 0.81, 8.28], [11.32, 2.72, 8.7], [12.21, 6.69, 4.61], [0.73, 1.16, 6.71], [14.08, 10.72, 10.81], [4.73, 6.45, 0.67], [0.1, 5.86, 3.84], [2.53, 13.13, 13.65], [3.78, 13.82, 2.64], [9.1, 3.64, 4.44], [7.66, 6.55, 12.34], [6.57, 13.81, 14.05], [9.45, 1.61, 0.41], [12.98, 8.98, 5.1], [8.66, 3.99, 0.68], [5.12, 7.11, 4.14], [3.85, 12.59, 6.29], [10.91, 13.57, 4.17], [7.61, 10.87, 5.9], [12.21, 9.07, 0.91], [10.19, 6.04, 0.95]], "Se": [[5.0, 0.21, 7.46], [4.89, 10.9, 7.93], [0.68, 5.23, 6.15], [3.65, 5.61, 2.88], [4.64, 13.46, 10.98], [3.13, 9.86, 11.39], [11.85, 5.45, 8.62], [8.27, 8.62, 6.97], [12.96, 12.86, 3.09], [7.93, 1.4, 5.12], [8.15, 4.88, 6.5], [11.24, 1.52, 2.02], [7.18, 4.34, 13.15], [14.11, 4.17, 11.86], [5.57, 7.72, 12.12], [9.2, 1.47, 8.72], [8.75, 12.55, 7.43]], "Te": [[0.9, 13.95, 11.72], [0.48, 1.48, 0.22], [13.73, 1.4, 9.15], [12.84, 8.3, 10.99], [6.07, 11.18, 14.16], [2.39, 1.06, 4.11], [7.95, 10.58, 10.9], [4.63, 6.53, 7.98], [2.75, 8.4, 0.56], [8.57, 6.38, 9.96], [7.84, 0.2, 11.77], [4.56, 3.37, 5.66], [4.23, 0.75, 0.16], [7.78, 0.21, 1.92], [0.09, 8.99, 7.28], [12.09, 12.9, 6.71], [13.63, 10.8, 13.56], [1.94, 12.18, 1.67], [2.06, 6.82, 10.34], [11.74, 12.41, 10.45], [9.91, 12.22, 0.18], [5.54, 12.38, 4.12], [14.08, 3.42, 3.06], [9.57, 10.96, 3.94], [0.6, 12.74, 6.46], [3.13, 2.75, 10.06], [12.75, 6.41, 0.26], [6.88, 4.31, 2.58], [14.19, 9.55, 2.86], [9.89, 6.8, 3.47], [10.82, 2.98, 11.66], [6.62, 8.53, 2.65], [3.25, 4.6, 13.45], [11.59, 2.68, 5.87], [9.01, 8.0, 14.01], [3.15, 8.8, 4.8]]}}, "density": {"method": "The volume that VASP's r²SCAN+rVV10 gave after the learned potential's quench.", "known_error": "It was about 4% under the measured density in 32 chalcogenide glasses and films.", "g_per_cm3": 5.29}, "thermal_conductivity": {"method": "Calculated by the harmonic theory of Allen and Feldman, in r²SCAN+rVV10 without spin, by our plane-wave PAW DFT code. That relaxed the cell's atoms again at its volume, to 0.003 eV/Å, and found its force constants by perturbation theory, at 300 eV and Γ. They were interpolated to 4×4×4 wavevectors. The long-ranged forces of the Born charges are left out in this cell, where the filled and empty levels at that k-point, which may be a defect's, lie within 0.5 eV, and the levels there are smeared by 0.05 eV. A mode's diffusivity sums its couplings to the others by the heat flux, and we gave that sum's delta function a Gaussian's standard deviation of 0.34 meV, which is four spacings of the lower half of the modes. The modes have Bose–Einstein statistics, and the structure is frozen at every temperature. Anharmonicity, the long free paths of sound waves, any electrons' heat and a film's interfaces are left out.", "known_error": "It usually reads low, and it failed its check on changes. For about 35 chalcogenide glasses and films at room temperature, it gave a median of about 0.75 of the measured value, and 0.6 to 1.15 for eight in ten. Most bulk selenides read about 0.7, as did Ge₂Sb₂Te₅, the best-measured film, while one laboratory's films and two Te-rich glasses mostly read high. It followed the changes among bulk Ge–Ga–Se glasses, but among like tellurides it did worse than assuming none. Other temperatures are unchecked, and many such glasses soften or crystallise below 600 K.", "at_300_k_w_per_m_k": 0.17, "along_x_y_and_z_at_300_k_w_per_m_k": [0.159, 0.168, 0.183], "by_temperature_w_per_m_k": {"100 K": 0.157, "150 K": 0.164, "200 K": 0.168, "250 K": 0.169, "300 K": 0.17, "400 K": 0.171, "500 K": 0.171, "600 K": 0.171}}, "notes_on_the_results": {"remarks": ["1 of the 6 melts showed Bragg peaks at first, and ended amorphous only when cooled again, faster."]}, "run_times": ["r²SCAN+rVV10 relaxation, perturbation theory and Allen–Feldman sums in our DFT code (100 atoms): 1,013 s on 16 vCPUs (AMD EPYC)."]}